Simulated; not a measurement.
{"formula": "YScPd2", "space_group": "P4/mmm", "property": "orbital make-up of the electronic states", "method": {"name": "r²SCAN, with Löwdin's projections of the states", "program": "our DFT code", "known_error": "In our tests on 61 crystals, our DFT code and VASP agreed within 0.05 eV on a centre and 1 point on a share nine times in ten, but another choice of orbitals often changes a share by 10 to 60% of itself, and typically moves a centre by 0.1 eV, or by 0.3 for an early metal's d and 0.7 for a metal's p."}, "notes": ["Our DFT code projects the states on free atoms' orbitals, made orthogonal by Löwdin's method, and our own script averages over energy, so counts and shares are approximate.", "A shell's centre is the mean energy of the middle 80% of its filled states, over all its element's atoms, and its marks are the means around their 10% and 90% points. Its count includes its share of the bonds, so a formally empty shell has one too.", "Energies are from the Fermi level, and states are counted down to −12 eV, or −17 for Y 4d and Sc 3d. A shell may have gaps between its marks, so its centre is a mean and needn't be a level. Weight in a distant band can pull a mark far out, and the centre too.", "Densities of states are of both spins, and are converged to about 5%, except beside narrow peaks and in dips. Those at the Fermi level are averaged over about 0.1 eV, so beside a steep edge they take in its tail.", "The rest of the states lies in shells that aren't named, such as most elements' outer s, or in no orbital, as between the atoms. Most metals' empty p shells aren't projected on, so their neighbours' counts and shares take in part of that weight.", "The d shells of Y and Sc are wide enough to take in part of the neighbours' states, so their weight in the filled states and at the Fermi level can be too high."], "values": {"filled_shells": {"Y 4d": {"electrons_per_atom": 2.1, "centre_eV": -2.69, "lower_mark_eV": -4.5, "upper_mark_eV": -0.4}, "Sc 3d": {"electrons_per_atom": 1.7, "centre_eV": -2.17, "lower_mark_eV": -4.3, "upper_mark_eV": -0.2}, "Pd 4d": {"electrons_per_atom": 9.3, "centre_eV": -3.55, "lower_mark_eV": -4.4, "upper_mark_eV": -2.5}}, "states_at_the_fermi_level_per_eV_per_atom": 0.61, "mean_states_per_eV_per_atom_in_ranges_from_the_fermi_level": {"−1.5 to 0 eV": 0.48, "−0.3 to 0 eV": 0.57, "0 to 0.3 eV": 0.68, "0 to 1.5 eV": 1.08}, "shares_at_the_fermi_level_percent": {"Sc 3d": 33, "Y 4d": 24, "Pd 4d": 15, "the rest": 28}, "states_at_the_fermi_level_per_eV_per_atom_of_its_element": {"Y 4d": 0.59, "Sc 3d": 0.81, "Pd 4d": 0.18}}, "structure": {"cell": {"a": 4.804, "c": 3.41}, "sites": [["Y", "1a", 0, 0, 0], ["Sc", "1c", 0.5, 0.5, 0], ["Pd", "2e", 0, 0.5, 0.5]], "relaxed_in": "r²SCAN", "starting_structure": "a calculated one from the Alexandria database"}, "ground_state": {"method": "r²SCAN", "program": "our DFT code", "energy_above_hull_meV_per_atom": 48, "magnetic_order": "none"}, "notes_on_the_results": {"notes": ["Within 1.5 eV of the Fermi level the density of states, per eV and atom and averaged over about 0.1 eV, is highest (2.07) at +1.20 eV. It stays above half of that from +0.83 to +1.38 eV. Within 1.5 eV of the Fermi level it is lowest (0.35) at −1.10 eV."]}, "run_times": {"this_property": ["Our DFT code, r²SCAN single point with density of states (4 atoms, 640 k-points, 3,724-point k-mesh for the density of states): 34 s on 4 vCPUs (Intel Xeon)."]}}